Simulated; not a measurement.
{"formula": "Sc3Zr2Ni2", "space_group": "C2/m", "property": "magnetic ground state among collinear orders", "method": {"name": "r²SCAN", "program": "dft", "known_error": "On metals with no moment on V to Ni or in an f shell in our tests, it told rightly whether a magnet has a net moment or is an antiferromagnet in 4 of 7, gave moments to 7 of 18 that have no magnetic order, and made weak magnets' moments several times too large. Its competing phases and elements may have used any of our builds. Put on one zero, their energies agreed within 0.13 meV per atom in nine of ten, but about one magnetic run in fifty ended in another state."}, "notes": ["The moments are spins alone, and a site's is that within a sphere whose radius is about 0.4 of its atom's shortest bond.", "A label such as Sc1 counts that element's sites, in the structure's order."], "caution": "Some of these results are doubtful; see the notes after them.", "structure": {"cell": {"a": 11.231, "b": 3.259, "c": 8.336, "beta": 115.57}, "sites": [["Sc", "2a", 0, 0, 0], ["Sc", "4i", 0.1131, 0, 0.4339], ["Zr", "4i", 0.3371, 0, 0.1832], ["Ni", "4i", 0.3263, 0, 0.7667]], "relaxed_in": "r²SCAN", "starting_structure": "a calculated one from the Alexandria database"}, "values": {"magnetic_order": "antiferromagnetic", "kind_of_order_is_decided_in_this_method": false, "net_moment_μB_per_formula_unit": 0.0, "site_moments_μB": {"Sc1": [0.1, -0.1], "Sc2": [0.04, -0.04], "Zr": [0.15, -0.15], "Ni": [0.09, -0.09]}, "list_of_orders": [{"order": "parallel spins", "energy_meV_per_magnetic_atom": 0}, {"order": "the ground state's order (spins opposed in none of the Zr–Zr pairs at 3.26 Å and all at 4.95 Å)", "energy_meV_per_magnetic_atom": 0.8}, {"order": "spins opposed in half of the Zr–Zr pairs at 3.26 Å and all at 4.95 Å", "energy_meV_per_magnetic_atom": 2.9}, {"order": "no moments", "energy_meV_per_magnetic_atom": 6.6}]}, "ground_state": {"method": "r²SCAN", "program": "dft", "energy_above_hull_meV_per_atom": 50}, "notes_on_the_results": {"notes": ["By their coarse meshes of k-points, the list's energies can be several meV off.", "The magnetic order is undecided, since the lowest states are too close to rank with confidence. One of them has a net moment of 1.6 μB per formula unit, and the values are for another. Spins are parallel out to 4.15 Å, and opposed in all of the Ni–Ni pairs at 4.33 Å and in none of the Sc1–Zr pairs at 4.72 Å. The spins form (001) layers 1.6 to 4.4 Å apart, three up and three down. DFT often gives a metal weak moments that the real one lacks, so this one's may not be real.", "This is the lowest state found from 14 collinear starts. The list's distances and energies, per magnetic atom, are from rougher runs with fewer k-points, on the structure relaxed from parallel spins. With the two compared states relaxed and with the full k-points, this state lies 0.2 meV per magnetic atom below parallel spins. The atoms that count as magnetic here are 1/3 of the Sc, all of the Zr and all of the Ni."]}}